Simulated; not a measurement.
{"formula": "Ba8Sr2Au", "space_group": "C2/m", "property": "Mössbauer parameters", "of": {"nucleus": "197Au"}, "method": {"name": "r²SCAN", "program": "dft", "known_error": "In our tests on ten salts, and no alloy, its splittings missed the measured ones by 0.4 mm/s on average, and by as much where they were small."}, "notes": ["The parameters are for atoms at rest. They are calculated with harder PAW data than usual. Velocities are for the γ ray of 77.3 keV.", "The hyperfine field rests on the calculated magnetic order, leaves out its orbital and dipolar parts, which can be as large, and isn't given as a value. It has hardly been tested at this nucleus, and may be several times off.", "Spin–orbit coupling is left out, which can move the gradients at and beside Au. In our tests it moved some heavy elements' by next to nothing, and Bi's in Bi₂Se₃ by over half.", "The line was fitted to shifts from −1.47 to +2.45 mm/s, so one outside that range may be further off.", "The remaining notes are on the crystal's structure and ground state.", "r²SCAN can give a metal moments that are too large, or that the real one lacks, and can choose the wrong order."], "caution": "Some of these results are doubtful; see the notes after them.", "structure": {"cell": {"a": 27.963, "b": 4.623, "c": 10.65, "beta": 104.59}, "sites": [["Ba", "4i", 0.0891, 0, 0.5894], ["Ba", "4i", 0.1191, 0, 0.0228], ["Ba", "4i", 0.3121, 0, 0.6135], ["Ba", "4i", 0.4823, 0, 0.779], ["Sr", "4i", 0.2822, 0, 0.1774], ["Au", "2a", 0, 0, 0]], "relaxed_in": "r²SCAN", "starting_structure": "a calculated one from the Alexandria database"}, "values": {"sites": {"Au": {"isomer_shift_mm_per_s": null, "quadrupole_splitting_mm_per_s": null, "contact_hyperfine_field_T": null}}}, "ground_state": {"method": "r²SCAN", "program": "dft", "energy_above_hull_meV_per_atom": 0, "magnetic_order": "ferromagnetic", "kind_of_order_is_decided_in_this_method": false}, "notes_on_the_results": {"notes": ["The run for the nuclei lost most of the crystal's weak moments, so its values aren't those of the magnetic state.", "At Au the isomer shift comes out as +8.82 mm/s.", "At Au the quadrupole splitting comes out as 0.52 mm/s in size. That isn't given as a value, since a coarser mesh of k-points changes it by 0.31 mm/s.", "At Au the calculation gives a contact hyperfine field of +0.1 T, counted as positive along the crystal's net spin moment.", "The isomer shift is against a source in Pt, from the density at the nucleus by a straight line that is fitted to the measured shifts of 12 sites. It misses those by nearly a fifth of their range, so the shift isn't given as a value.", "The remaining notes are on the crystal's structure and ground state.", "The crystal's relaxation moved far from the starting structure.", "The magnetic order is undecided, since a rougher run with opposed spins, which are slight within the atomic spheres, ended near or below parallel spins and wasn't followed up.", "In its magnetic order, a distortion shifts atoms by up to 0.05 Å, which is averaged out in the structure that is given."]}, "run_times": {"this_property": ["r²SCAN single point with electric field gradients, with its SCF unconverged (22 atoms, 140 k-points, spin-polarised, 800 eV cutoff): 26 min on 32 vCPUs (AMD EPYC).", "r²SCAN single point with electric field gradients, with its SCF unconverged, 2 runs (22 atoms, 72 k-points, spin-polarised, 800 eV cutoff): 60 min to 1.9 h each on 16 vCPUs (AMD EPYC).", "r²SCAN single point with electric field gradients, 2 runs (22 atoms, spin-polarised, 800 eV cutoff): 38 min (140 k-points) and 83 min (72 k-points) on 32 vCPUs.", "Together these used 125 vCPU-hours."]}}